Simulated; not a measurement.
{"formula": "K2Na2Sm4Nb2O13", "space_group": "C2/c", "property": "elastic stiffness", "method": {"name": "r²SCAN, from the stresses under strains of about 1% with the atoms relaxed, at 0 K", "program": "our DFT code", "known_error": "In our tests of r²SCAN on semiconductors and insulators without moments, the bulk modulus was typically 6% from the measured one (167 crystals), and the shear modulus 4%, mostly too high (57)."}, "notes": ["The constants are the independent ones, in Voigt's notation, with x along a and y in the plane of a and b.", "The first three moduli are a polycrystal's, as Hill's means of Reuss's and Voigt's bounds, and they give the sound speeds and the Debye temperature. The hydrostatic bulk modulus is a single crystal's, in the limit of zero pressure. The minimum conductivity is Cahill's estimate of what vibrations alone would carry in the same solid fully disordered, at high temperature, and isn't the crystal's.", "An elastically stable crystal can still have unstable vibrations.", "With 4f held in the core, any softening from those electrons' order or their response to a strain is left out. In our tests on 19 such crystals of trivalent lanthanides, eight of them elements, the bulk modulus was typically 4% from the measured one.", "The remaining notes are on the crystal's structure and ground state.", "Sm is calculated as trivalent, with its 4f electrons held in the core, so their moment and levels are left out. Its PAW file is pslibrary's, regenerated with an added f projector that was set by agreement with VASP.", "Sm's empty 4f level may really lie below the conduction band, and narrow the gap.", "The gap in r²SCAN is usually too narrow, unless a real 4f level lies inside it."], "values": {"bulk_modulus_GPa": 92.2, "shear_modulus_GPa": 47.1, "young_modulus_GPa": 121, "poisson_ratio": 0.28, "elastically_stable": true, "elastic_constants_GPa": {"C11": 136, "C12": 53.7, "C13": 64.0, "C22": 207, "C23": 50.9, "C33": 170, "C44": 44.6, "C55": 48.1, "C66": 37.4, "C15": -11.1, "C25": 3.6, "C35": -23.9, "C46": 2.5}, "density_g_per_cm3": 5.4, "hydrostatic_bulk_modulus_GPa": 89.9, "bulk_modulus_bounds_GPa": [89.9, 94.4], "shear_modulus_bounds_GPa": [45.3, 48.9], "universal_anisotropy_index": 0.46, "bulk_over_shear_modulus": 1.96, "young_moduli_along_x_y_z_GPa": [105, 178, 128], "linear_compressibilities_along_x_y_z_per_TPa": [4.82, 2.63, 3.67], "longitudinal_sound_speed_km_per_s": 5.35, "transverse_sound_speed_km_per_s": 2.95, "mean_sound_speed_km_per_s": 3.29, "debye_temperature_K": 398, "minimum_lattice_thermal_conductivity_W_per_m_K": 1.0}, "structure": {"cell": {"a": 24.155, "b": 5.67, "c": 11.223, "beta": 116.48}, "sites": [["K", "8f", 0.2492, 0.0527, 0.1329], ["Na", "8f", 0.159, 0.4627, 0.5232], ["Sm", "8f", 0.0632, 0.0461, 0.9503], ["Sm", "8f", 0.0631, 0.4627, 0.6727], ["Nb", "8f", 0.1515, 0.0337, 0.2833], ["O", "4e", 0, 0.7423, 0.25], ["O", "8f", 0.0011, 0.2514, 0.4759], ["O", "8f", 0.1019, 0.2304, 0.3411], ["O", "8f", 0.1308, 0.1917, 0.639], ["O", "8f", 0.1324, 0.2721, 0.1403], ["O", "8f", 0.1352, 0.2259, 0.8771], ["O", "8f", 0.2357, 0.0639, 0.3764]], "relaxed_in": "r²SCAN", "starting_structure": "a measured one from the Crystallography Open Database"}, "ground_state": {"method": "r²SCAN", "program": "our DFT code", "energy_above_hull_meV_per_atom": 0, "magnetic_order_without_4f_moments": "none"}, "run_times": {"this_property": ["Our DFT code, r²SCAN relaxation in a fixed cell for the elastic constants, 9 runs (46 atoms, 36 k-points): from 10 s (1 step) to 2.7 min (5 steps) on 16 vCPUs, summing to 10 min."]}}